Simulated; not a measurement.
{"formula": "Mg4As2O", "space_group": "I4/mmm", "property": "relaxed structure and formation energy", "method": {"name": "r²SCAN", "program": "dft", "known_error": "On compounds other than oxides and halides in our tests, it missed measured formation enthalpies by 0.06 eV per atom and volumes by 1.6% on average. Its competing phases and elements may have used any of our builds. Put on one zero, their energies agreed within 0.13 meV per atom in nine of ten, but about one magnetic run in fifty ended in another state."}, "notes": ["A learned potential took the relaxation's first steps, and DFT finished it. No distortion of lower symmetry was looked for, except any that an order of spins or orbitals brings, so the crystal may be unstable against one.", "The hull is built from a list of measured and predicted phases of these elements, in the same method. Most of those were relaxed by a learned potential and then loosely by DFT, which in a few left the potential's cell as it was.", "A label such as Mg1 counts that element's sites, in the structure's order.", "The formation energy is relative to hcp Mg, black As (not its usual form) and O₂ molecules.", "Our list of phases has no other structure of this formula, so none was compared.", "The gap in r²SCAN is typically 20 to 30% too narrow, by our tests."], "structure": {"cell": {"a": 4.089, "c": 13.769}, "sites": [["Mg", "4c", 0, 0.5, 0], ["Mg", "4e", 0, 0, 0.168], ["As", "4e", 0, 0, 0.3602], ["O", "2a", 0, 0, 0]], "relaxed_in": "r²SCAN", "before_relaxation": {"source": "a guess, made by putting other elements into another crystal's structure, and relaxing or resizing it with learned potentials", "space_group": "I4/mmm", "cell": {"a": 4.086, "c": 13.755}, "sites": [["Mg", "4c", 0, 0.5, 0], ["Mg", "4e", 0, 0, 0.167], ["As", "4e", 0, 0, 0.3598], ["O", "2a", 0, 0, 0]]}}, "values": {"formation_energy_eV_per_atom": -1.329, "energy_above_hull_meV_per_atom": 88, "cohesive_energy_eV_per_atom": 3.53, "band_gap_eV": 1.67, "gap_is_direct": false, "least_direct_gap_eV": 2.09, "density_g_per_cm3": 3.8, "volume_Å3_per_atom": 16.44, "magnetic_order": "none", "dimensions_of_bonding": 3, "is_polar": false, "nearest_neighbours_Å": {"Mg–O": 2.04, "Mg–As": 2.65}, "neighbours": {"Mg1": "2 O at 2.04 Å (180° apart) and 4 As at 2.81 Å [MgO₂As₄ octahedron, angles 87 to 93°]", "Mg2": "1 O at 2.31 Å and 5 As (1 at 2.65 and 4 at 2.92 Å) [MgOAs₅ octahedron, uneven bonds, angles 82 to 98°]", "As": "9 Mg (1 at 2.65, 4 at 2.81 and 4 at 2.92 Å)", "O": "6 Mg (4 at 2.04 and 2 at 2.31 Å)"}, "shortest_distances_of_other_pairs_Å": {"Mg–Mg": 2.89}, "lowest_mixture_of_other_formulas": [{"formula": "Mg3As2", "space_group": "Ia-3", "share_of_atoms": 0.714, "formation_energy_eV_per_atom": -0.794, "structure_is_from": "the Materials Project"}, {"formula": "MgO", "space_group": "Fm-3m", "share_of_atoms": 0.286, "formation_energy_eV_per_atom": -2.973, "structure_is_from": "the Materials Project"}], "energy_above_that_mixture_meV_per_atom": 88}, "notes_on_the_results": {"notes": ["Through its 4 As and 2 O, Mg1 shares faces with 8 Mg, edges with 2 Mg, and corners with 14 Mg (Mg–O/As–Mg 127 to 180°). Through its 5 As and 1 O, Mg2 shares faces with 4 Mg, edges with 8 Mg, and corners with 17 Mg (Mg–O/As–Mg 127 to 180°).", "The relaxed crystal is itself among the listed phases, one built by analogy with a form of Ca₄As₂O.", "No moments survive from a start with parallel spins.", "The band gap is indirect, from a point near k = (0.37, 0, 1) to the zone-boundary point k = (0.5, 0.5, 0). The least direct gap lies at the zone-boundary point k = (0, 0, 1). Here k is in the reciprocal axes of the conventional cell."]}, "run_times": {"relaxation_and_ground_state": ["The learned potential PET-MAD, first guess at the structure, which DFT may not use (7 atoms): 13 s on 4 vCPUs (AMD EPYC).", "r²SCAN single point, 2 runs (7 atoms): 6 s (72 k-points, spin-polarised) and 9 s (400 k-points) on 4 vCPUs (AMD EPYC).", "r²SCAN relaxation (7 atoms, 72 k-points, 5 steps): 10 s on 4 vCPUs (AMD EPYC).", "r²SCAN single point with band energies, 2 runs (7 atoms, 72 k-points): 8 s (bands at 61 k-points) and 8 s (bands at 30 k-points) on 4 vCPUs (AMD EPYC).", "Together these used 3.6 vCPU-minutes."]}}